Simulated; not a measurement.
{"formula": "Rb3TmY2O6", "space_group": "C2/m", "property": "orbital make-up of the electronic states", "method": {"name": "r²SCAN, with Löwdin's projections of the states", "program": "our DFT code", "known_error": "In our tests on 61 crystals, our DFT code and VASP agreed within 0.05 eV on a centre and 1 point on a share nine times in ten, but another choice of orbitals often changes a share by 10 to 60% of itself, and typically moves a centre by 0.1 eV, or by 0.3 for an early metal's d and 0.7 for a metal's p."}, "notes": ["Our DFT code projects the states on free atoms' orbitals, made orthogonal by Löwdin's method, and our own script averages over energy, so counts and shares are approximate.", "A shell's centre is the mean energy of the middle 80% of its filled states, over all its element's atoms, and its marks are the means around their 10% and 90% points. Its count includes its share of the bonds, so a formally empty shell has one too.", "What a shell has below the lowest energy that is counted, as in the 2s bands of N, O and F, is left out, so its count can be short.", "Energies are from the valence-band top, and states are counted down to −12 eV, or −17 for Rb 4p. A shell may have gaps between its marks, so its centre is a mean and needn't be a level. Weight in a distant band can pull a mark far out, and the centre too.", "The shares of the highest filled and the lowest empty state are means over any states that are degenerate with them. Those within 0.3 eV can differ, since a flatter band nearby can outweigh that state.", "The d shells of Tm and Y are wide enough to take in part of the neighbours' states, so their weight in the filled states can be too high.", "These states are calculated without spin–orbit coupling, which would split Rb 4p.", "The remaining notes are on the crystal's structure and ground state.", "Tm is calculated as trivalent, with its 4f electrons held in the core, so their moment and levels are left out. Its PAW file is pslibrary's, regenerated with an added f projector that was set by agreement with VASP.", "Tm's empty 4f level may really lie below the conduction band, and narrow the gap.", "The gap in r²SCAN is usually too narrow, unless a real 4f level lies inside it."], "caution": "Some of these results are doubtful; see the notes after them.", "structure": {"cell": {"a": 5.991, "b": 10.376, "c": 6.8, "beta": 107.08}, "sites": [["Rb", "2a", 0, 0, 0], ["Rb", "4g", 0, 0.3337, 0], ["Tm", "2d", 0, 0.5, 0.5], ["Y", "4h", 0, 0.1667, 0.5], ["O", "4i", 0.2296, 0, 0.6749], ["O", "8j", 0.2226, 0.3357, 0.6748]], "relaxed_in": "r²SCAN", "starting_structure": "a calculated one from the Alexandria database"}, "values": {"filled_shells": {"Rb 4p": {"electrons_per_atom": 5.9, "centre_eV": -9.98, "lower_mark_eV": -10.8, "upper_mark_eV": -9.6}, "Tm 5d": {"electrons_per_atom": 1.3, "centre_eV": -1.58, "lower_mark_eV": -2.4, "upper_mark_eV": -0.8}, "Y 4d": {"electrons_per_atom": 1.2, "centre_eV": -1.57, "lower_mark_eV": -2.4, "upper_mark_eV": -0.7}, "O 2p": {"electrons_per_atom": 5.1, "centre_eV": -1.04, "lower_mark_eV": -2.0, "upper_mark_eV": -0.2}}, "shares_within_0.3_eV_of_the_valence_band_top_percent": {"O 2p": 95, "Y 4d": 1, "the rest": 4}, "shares_within_0.3_eV_of_the_conduction_band_bottom_percent": {"Y 4d": 35, "Tm 5d": 12, "O 2p": 4, "the rest": 48}, "shares_of_the_highest_filled_state_percent": {"O 2p": 98, "the rest": 2}, "shares_of_the_lowest_empty_state_percent": {"Y 4d": 35, "Tm 5d": 13, "O 2p": 4, "the rest": 48}}, "ground_state": {"method": "r²SCAN", "program": "our DFT code", "energy_above_hull_meV_per_atom": 2, "magnetic_order_without_4f_moments": "none"}, "notes_on_the_results": {"notes": ["The highest energy at which Rb 4p holds most of the states is −9.33 eV, and the next band begins 6.60 eV above that.", "The rest of the states lies in shells that aren't named, such as most elements' outer s, or in no orbital, as between the atoms. At the conduction-band bottom it is so large that the named shells are a poor description. Most metals' empty p shells aren't projected on, so their neighbours' counts and shares take in part of that weight."]}, "run_times": {"this_property": ["Our DFT code, r²SCAN single point with density of states (12 atoms, 100 k-points, 1,089-point k-mesh for the density of states): 17 s on 16 vCPUs (AMD EPYC)."]}}